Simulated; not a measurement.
{"formula": "BaGd2CuO5", "space_group": "Pnma", "property": "the electronic and static permittivities, Born charges and optical vibrations at Γ", "method": {"name": "the dielectric response, starting from the crystal as relaxed in RPBE", "program": "our DFT code", "run_in": "RPBE", "as_run": ["Our DFT code calculated the response to a field and the vibrations at Γ by perturbation theory in RPBE, for the relaxed crystal, in its magnetic order."], "by_quantity": ["birefringence: RPBE, of the electrons alone, at long wavelengths; in size", "refractive index: RPBE, of the electrons alone, at long wavelengths"], "in_general": "Perturbation theory gives the electronic permittivity and, except in most magnets, the Born charges. Where it can't take the ground state's functional, another stands in. Harmonic vibrations give the ions' part. Against measurements, r²SCAN's electronic permittivity was typically 5% off (HSE06's 2%), at worst 31% high or 66% low, and the top frequency 3%. Across 120 crystals, r²SCAN's static permittivity was typically 4% off below 20, and 21% above. Our DFT code gives the electrons' response and force constants. A repeat uses VASP. Our own scripts take slopes where runs give only forces or Berry phases, impose symmetry and sum rules, find the modes, and apply Gonze and Lee's formulas.", "caveats": ["In our tests r²SCAN's ε∞ was 7% above measurement in GaAs, but 29% in Cu₂O, whose band edge has d states."]}, "notes": ["Our DFT code calculated the response to a field and the vibrations at Γ by perturbation theory in RPBE, for the relaxed crystal, in its magnetic order."], "caution": "Some of these results are doubtful; see the notes after them.", "structure": {"cell": {"a": 12.479, "b": 5.812, "c": 7.444}, "sites": [["Ba", "4c", 0.0943, 0.25, 0.0654], ["Gd", "4c", 0.2144, 0.25, 0.6092], ["Gd", "4c", 0.427, 0.25, 0.8939], ["Cu", "4c", 0.3379, 0.25, 0.2757], ["O", "4c", 0.4037, 0.25, 0.5828], ["O", "8d", 0.0695, 0.5079, 0.66], ["O", "8d", 0.2287, 0.0062, 0.3499]], "relaxed_in": "RPBE", "starting_structure": "a calculated one from the Materials Project"}, "values": {"electronic_permittivity": 6.37, "static_permittivity": 29.4, "refractive_index": 2.523, "birefringence": 0.409, "lowest_optical_vibration_at_Γ_in_cm⁻¹": 46, "highest_vibration_at_Γ_without_the_longitudinal_shift_in_cm⁻¹": 538, "highest_vibration_at_Γ_with_the_longitudinal_shift_in_cm⁻¹": 539}, "notes_on_the_results": {"notes": ["Electronic permittivity ε∞, with the ions held: 7.11 along a, 6.89 along b and 5.10 along c, with a mean of 6.37. Well below the gap and above the vibrations, the mean gives a refractive index of 2.523, and the birefringence is 0.409. In RPBE, whose gaps are usually too narrow, the least direct gap is only 0.97 eV, so the index and the figures that follow from it may be too large. In our tests r²SCAN's ε∞ was 7% above measurement in GaAs, but 29% in Cu₂O, whose band edge has d states.", "Born charges in e, as means over directions, with their range over an element's sites: Ba +2.85, Gd +3.82 to +4.27, Cu +1.55, O −2.69 to −2.40.", "Static permittivity, with the ions free and the cell held: 26.8 along a, 31.1 along b and 30.4 along c, with a mean of 29.4. Of the 23.1 that the ions add to the mean, 3.36 comes from the vibration at 67 cm⁻¹ (kinetic energy 76% Ba and 13% Gd), 2.47 from that at 165 cm⁻¹ (63% O, 22% Gd and 15% Cu) and 2.46 from that at 226 cm⁻¹ (43% O, 41% Gd and 15% Cu). The lowest vibration that adds 0.1 or more is at 54 cm⁻¹ (85% Ba and 14% Gd), and adds 0.14. The polar vibrations' mean frequency, weighted by what each adds and taken over inverse squares, is 106 cm⁻¹.", "Optical vibrations at Γ, without the longitudinal shift, run from 46 to 538 cm⁻¹, and number 105. The lowest one's kinetic energy is 80% Ba and 16% Gd, and the highest one's 100% O. With the field that a long polar wave brings, the highest frequency in any direction is 539 cm⁻¹."], "on_the_method": {"caveats": ["In RPBE, whose gaps are usually too narrow, the least direct gap is only 0.97 eV, so the index and the figures that follow from it may be too large."]}}, "run_times": {"this_calculation": ["Our DFT code, RPBE DFPT Γ-point phonons, permittivity and Born charges with their ground state (36 atoms, 48 k-points, 192-point k-mesh for the field's response in a reduced basis, spin-polarised): 2.8 h on 32 vCPUs (AMD EPYC)."]}}